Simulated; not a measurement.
{"material": "amorphous SiO₂/largely crystalline HfO₂ with an oxide layer of 75% W and 25% Mo", "family": "dipole layers between amorphous silica and largely crystalline hafnia", "design": {"dopant": "W", "codopant": "Mo", "share": 25}, "added_cations_1e14_per_cm2": {"Mo": 1.81, "W": 5.44}, "method": "Learned potentials made this structure. NEP89 quenched the two films, and PET-MAD relaxed them, and then, with every mass set to 25 u, melted the middle of the stack at 5000 K, held it at 3200 K for 4.5 ps, cooled it to 1400 K in 9 ps and then to 100 K, and relaxed it. r²SCAN at 500 eV (PAW, Γ point, dipole correction) then relaxed it for up to 12 steps, towards 0.12 eV/Å. Atoms tagged 0 stayed where the potentials put them, and those tagged 2 moved as one body. The undoped stacks' and crystalline oxides' values were calculated beforehand in the DFT code, with the same PAW files. A threshold shift is the vacuum step of a blank, which is the same stack with a layer of HfO₂, less this stack's.", "check_against_measurements": "This method missed its check: for six elements, differences between mean shifts were 0.32 V off, where 0.25 was allowed and predicting no change gives 0.44. That supports a large change's direction, and not its size. The other quantities are unchecked. No measured shift was compared for Mo. No measured shift was compared for W.", "limits": "There is no silicon channel, gate metal or fixed charge, and the layer was put at the interface by hand. The potentials have no explicit long-range electrostatics. PET-MAD's energies favour large dipoles more than r²SCAN's do, so it probably exaggerates differences between layers. The slab's free faces can set its gap. The melt's height is fixed by an assumed volume for each oxide, which the added thickness mostly repeats.", "note": "This is one small glass. Its step scatters from glass to glass by 0.6 to 1.2 V, depending on the layer, so only the mean of many is a prediction. A state's shares are as the DFT code divides it among the atoms, and another division would give other shares.", "zero_of_the_shifts": "The blank only adds HfO₂ to HfO₂, which should shift nothing, yet its vacuum step lies 0.26 ± 0.05 V from that of the stack with no layer, for an unknown cause. So the zero of these shifts is unsure by about that much, and those from the blank were mostly more negative than the measured ones. This layer's mean shift is negative from the blank and positive from the stack with no layer, so the calculation doesn't show which way it moves a threshold.", "threshold_shift_of_all_cells_V": {"mean": -0.197, "standard_error": 0.074, "cells": 125, "mean_from_the_stack_with_no_layer": 0.069}, "r2SCAN": {"vacuum_step_hafnia_less_silica_eV": -1.731, "slab_gap_eV": 3.091, "highest_filled_state_shares": {"O": 0.95, "Si": 0.04, "Hf": 0.0, "W": 0.01, "Mo": 0.0}, "lowest_empty_state_shares": {"O": 0.4, "Si": 0.0, "Hf": 0.06, "W": 0.34, "Mo": 0.21}, "threshold_shift_V": 0.105, "largest_force_left_eV_per_angstrom": 0.215, "dopants": {"Mo": {"effective_coordination_number": 3.8, "oxygen_bond_angstrom": 1.781, "share_of_its_oxygens_on_Si": 0.25, "share_of_its_oxygens_on_Hf": 0.38}, "W": {"effective_coordination_number": 4.28, "oxygen_bond_angstrom": 1.815, "share_of_its_oxygens_on_Si": 0.12, "share_of_its_oxygens_on_Hf": 0.58}}, "Si_O_Si_bridges": 46, "oxygens_on_one_Si": 5, "O_O_bonds": 0}, "structure_from_the_learned_potentials": {"cell_angstrom": [10.5, 10.5, 31.0], "elements": "O Si O O O O O O O O O O O Si Si Si O O Si Si O O O O Si Si O Si Si O Si O Si O O O O Si O Si Si O O O Si O O O O O Si O O O O O O O Si O Si O Si O O Si Si Si Si O O O O Hf O O O Hf O O O Hf O O Hf O O Hf Hf O O Hf O O O O Hf O O O O Hf Hf O Hf O Hf Hf O Hf O O O Hf O O Hf O O Hf O O O Hf Hf O Hf O O O O Hf Hf O O Hf O O O O O Hf O O O O O W O W O Mo O O O O W O O O W O O O O O O O O W O Mo O W O O", "tags": "10011000111011110011001000001110011011000111110101101001111000011100110012112122211122112221111112212122222121121222112122112111221221122111222111111111111111111111111111111111", "positions_angstrom": [[7.742, 9.679, 11.855], [8.002, 7.991, 6.187], [7.133, 3.147, 7.558], [7.96, 6.526, 9.642], [0.963, 6.755, 10.586], [8.863, 3.274, 5.65], [6.727, 7.056, 5.8], [1.797, 2.548, 8.637], [9.654, 7.664, 12.332], [10.015, 3.934, 14.815], [4.156, 7.141, 12.777], [3.029, 1.208, 6.723], [10.206, 10.21, 12.285], [6.282, 8.966, 11.902], [9.957, 3.654, 11.775], [2.889, 7.679, 13.63], [7.755, 9.486, 5.525], [6.931, 1.698, 5.301], [4.448, 5.892, 11.81], [3.587, 10.408, 12.532], [6.109, 5.636, 7.933], [7.339, 0.576, 7.662], [8.385, 3.277, 11.91], [2.779, 5.827, 8.539], [5.842, 5.8, 6.346], [6.678, 1.872, 8.428], [9.803, 2.257, 8.106], [6.895, 0.259, 6.103], [4.204, 9.239, 9.832], [1.55, 6.857, 13.198], [0.384, 6.61, 12.106], [10.271, 7.116, 8.318], [10.006, 3.238, 6.787], [10.45, 3.645, 10.237], [4.734, 4.684, 12.861], [5.298, 10.439, 6.105], [6.807, 4.199, 10.037], [7.06, 2.971, 11.039], [10.113, 4.796, 7.233], [2.876, 5.554, 6.939], [8.895, 7.682, 8.977], [7.188, 1.769, 9.955], [3.295, 2.846, 11.21], [5.709, 8.829, 10.362], [9.234, 9.098, 11.629], [0.849, 1.71, 15.905], [8.03, 8.326, 7.772], [3.085, 5.531, 11.043], [1.516, 6.285, 6.354], [5.195, 9.737, 12.772], [0.655, 0.965, 11.914], [4.183, 9.732, 8.271], [0.42, 1.088, 10.302], [0.881, 2.665, 6.138], [4.234, 6.1, 6.215], [9.344, 8.806, 10.037], [2.767, 9.225, 13.305], [3.662, 10.347, 10.862], [2.455, 6.543, 9.949], [3.01, 3.944, 6.746], [10.464, 6.344, 6.894], [6.355, 4.455, 5.531], [4.367, 0.51, 7.308], [10.283, 5.117, 12.355], [2.114, 0.817, 12.457], [6.573, 5.69, 9.504], [2.219, 2.569, 7.057], [7.271, 3.165, 5.945], [0.364, 2.36, 9.333], [3.203, 7.967, 9.906], [9.401, 7.14, 5.888], [5.075, 1.674, 8.211], [3.873, 6.984, 22.024], [9.175, 10.112, 25.271], [7.458, 7.436, 21.966], [1.312, 9.579, 21.178], [5.675, 8.648, 23.878], [9.232, 6.151, 21.509], [2.175, 0.871, 23.691], [2.176, 3.396, 23.879], [7.426, 0.905, 25.647], [7.313, 8.52, 20.043], [6.113, 10.312, 16.214], [8.611, 2.28, 19.77], [7.424, 7.53, 24.167], [3.924, 6.156, 25.638], [9.749, 5.638, 17.79], [8.14, 3.523, 15.253], [2.176, 10.113, 25.272], [3.926, 8.964, 25.698], [9.173, 0.866, 23.688], [5.609, 0.741, 21.521], [7.394, 2.162, 21.994], [4.059, 1.08, 17.694], [0.485, 3.046, 18.548], [7.586, 4.907, 21.676], [5.733, 6.229, 21.578], [3.926, 0.906, 25.642], [2.176, 8.646, 23.88], [5.95, 10.0, 19.148], [5.676, 6.122, 23.686], [2.073, 6.202, 21.535], [3.925, 2.281, 24.172], [9.175, 3.391, 23.882], [5.676, 4.865, 25.268], [7.422, 3.716, 25.697], [3.924, 7.532, 24.169], [1.04, 4.944, 18.612], [7.424, 8.964, 25.694], [0.512, 8.666, 19.714], [3.997, 2.146, 22.089], [0.427, 3.713, 25.697], [7.989, 9.116, 14.527], [5.676, 10.114, 25.271], [9.177, 8.643, 23.879], [0.423, 6.154, 25.647], [9.102, 1.014, 21.37], [5.861, 7.049, 15.195], [9.179, 6.115, 23.686], [2.311, 0.68, 21.625], [2.17, 6.12, 23.688], [3.926, 3.715, 25.697], [0.123, 5.088, 20.524], [9.742, 1.644, 18.175], [0.425, 7.526, 24.172], [7.484, 7.662, 18.033], [7.076, 3.517, 20.36], [5.439, 2.202, 20.018], [0.426, 8.962, 25.699], [7.425, 6.157, 25.639], [2.7, 4.285, 21.444], [2.175, 4.864, 25.27], [7.424, 2.278, 24.173], [0.403, 7.202, 22.123], [4.053, 10.128, 21.461], [0.426, 2.278, 24.171], [5.675, 3.398, 23.877], [1.703, 6.95, 19.727], [3.778, 8.828, 17.382], [0.4, 1.714, 21.977], [5.678, 0.872, 23.69], [9.176, 4.863, 25.271], [0.423, 0.903, 25.643], [9.758, 0.017, 19.647], [0.178, 2.421, 12.583], [8.505, 6.801, 15.693], [3.086, 7.556, 15.235], [4.932, 10.126, 17.655], [0.602, 8.538, 15.526], [1.194, 3.248, 15.172], [5.499, 6.199, 10.617], [1.848, 8.123, 16.574], [7.423, 10.161, 21.294], [1.501, 6.566, 17.242], [2.639, 1.822, 19.975], [1.291, 9.253, 17.997], [4.092, 2.906, 12.686], [9.218, 7.667, 20.069], [8.541, 2.61, 16.948], [8.995, 10.493, 16.781], [8.032, 6.007, 17.537], [2.611, 3.335, 13.993], [1.68, 4.224, 16.517], [5.888, 2.6, 12.066], [7.514, 5.075, 19.044], [6.779, 7.545, 12.651], [5.215, 4.518, 20.657], [7.402, 5.066, 13.949], [7.793, 1.577, 14.552], [3.681, 3.282, 20.292], [7.124, 4.786, 16.506], [7.266, 6.821, 14.318], [4.194, 1.251, 13.457], [7.793, 0.03, 15.497], [5.752, 7.416, 20.052], [3.05, 4.246, 18.914]]}, "structure_after_r2SCAN": {"cell_angstrom": [10.5, 10.5, 31.0], "elements": "O Si O O O O O O O O O O O Si Si Si O O Si Si O O O O Si Si O Si Si O Si O Si O O O O Si O Si Si O O O Si O O O O O Si O O O O O O O Si O Si O Si O O Si Si Si Si O O O O Hf O O O Hf O O O Hf O O Hf O O Hf Hf O O Hf O O O O Hf O O O O Hf Hf O Hf O Hf Hf O Hf O O O Hf O O Hf O O Hf O O O Hf Hf O Hf O O O O Hf Hf O O Hf O O O O O Hf O O O O O W O W O Mo O O O O W O O O W O O O O O O O O W O Mo O W O O", "tags": "10011000111011110011001000001110011011000111110101101001111000011100110012112122211122112221111112212122222121121222112122112111221221122111222111111111111111111111111111111111", "positions_angstrom": [[7.768, 9.701, 11.82], [8.002, 7.991, 6.187], [7.133, 3.147, 7.558], [7.959, 6.543, 9.655], [0.931, 6.763, 10.542], [8.863, 3.274, 5.65], [6.727, 7.056, 5.8], [1.797, 2.548, 8.637], [9.62, 7.654, 12.301], [9.824, 3.684, 14.714], [4.144, 7.221, 12.651], [3.029, 1.208, 6.723], [10.244, 10.197, 12.276], [6.306, 8.998, 11.856], [10.031, 3.68, 11.763], [2.923, 7.72, 13.586], [7.755, 9.486, 5.525], [6.931, 1.698, 5.301], [4.425, 5.928, 11.742], [3.65, 10.44, 12.542], [6.109, 5.636, 7.933], [7.339, 0.576, 7.662], [8.478, 3.244, 11.91], [2.779, 5.827, 8.539], [5.842, 5.8, 6.346], [6.678, 1.872, 8.428], [9.803, 2.257, 8.106], [6.895, 0.259, 6.103], [4.201, 9.234, 9.825], [1.557, 6.989, 13.102], [0.385, 6.644, 12.068], [10.271, 7.116, 8.318], [10.006, 3.238, 6.787], [10.495, 3.674, 10.224], [4.764, 4.742, 12.789], [5.298, 10.439, 6.105], [6.861, 4.24, 10.095], [7.11, 2.994, 11.066], [10.113, 4.796, 7.233], [2.876, 5.554, 6.939], [8.895, 7.682, 8.977], [7.16, 1.799, 9.969], [3.544, 2.804, 11.037], [5.718, 8.844, 10.328], [9.25, 9.108, 11.605], [1.07, 1.524, 15.355], [8.03, 8.326, 7.772], [3.035, 5.532, 11.036], [1.516, 6.285, 6.354], [5.256, 9.795, 12.743], [0.691, 0.954, 11.908], [4.183, 9.732, 8.271], [0.394, 1.117, 10.315], [0.881, 2.665, 6.138], [4.234, 6.1, 6.215], [9.368, 8.82, 10.016], [2.888, 9.304, 13.453], [3.676, 10.328, 10.873], [2.432, 6.552, 9.932], [3.01, 3.944, 6.746], [10.464, 6.344, 6.894], [6.355, 4.455, 5.531], [4.367, 0.51, 7.308], [10.369, 5.124, 12.382], [2.157, 0.82, 12.414], [6.579, 5.701, 9.495], [2.219, 2.569, 7.057], [7.271, 3.165, 5.945], [0.366, 2.373, 9.323], [3.184, 7.973, 9.897], [9.401, 7.14, 5.888], [5.075, 1.674, 8.211], [3.644, 6.785, 21.813], [8.941, 9.914, 25.051], [7.236, 7.246, 21.745], [1.028, 9.41, 21.002], [5.44, 8.45, 23.658], [9.022, 5.948, 21.267], [1.941, 0.673, 23.471], [1.942, 3.198, 23.66], [7.191, 0.707, 25.427], [7.098, 8.331, 19.835], [6.217, 10.403, 16.179], [8.308, 2.072, 19.534], [7.19, 7.332, 23.948], [3.689, 5.958, 25.419], [9.575, 5.533, 17.648], [7.956, 3.286, 14.833], [1.941, 9.915, 25.053], [3.692, 8.766, 25.479], [8.939, 0.668, 23.468], [5.378, 0.533, 21.294], [7.149, 1.98, 21.776], [4.019, 1.138, 17.48], [0.135, 2.868, 18.136], [7.354, 4.729, 21.442], [5.501, 6.052, 21.352], [3.691, 0.708, 25.423], [1.941, 8.448, 23.66], [5.724, 9.902, 19.022], [5.442, 5.924, 23.466], [1.852, 5.989, 21.325], [3.691, 2.083, 23.952], [8.941, 3.193, 23.663], [5.441, 4.667, 25.048], [7.188, 3.518, 25.478], [3.689, 7.334, 23.95], [0.844, 4.73, 18.326], [7.19, 8.766, 25.475], [0.308, 8.458, 19.523], [3.761, 1.959, 21.867], [0.192, 3.515, 25.478], [7.847, 9.01, 14.515], [5.442, 9.916, 25.051], [8.942, 8.445, 23.66], [0.188, 5.956, 25.428], [8.849, 0.829, 21.152], [5.819, 6.848, 15.035], [8.944, 5.917, 23.467], [2.065, 0.492, 21.414], [1.935, 5.922, 23.469], [3.691, 3.517, 25.478], [-0.086, 4.879, 20.282], [9.394, 1.421, 17.957], [0.19, 7.328, 23.953], [7.239, 7.444, 17.842], [6.816, 3.352, 20.137], [5.186, 2.021, 19.809], [0.191, 8.764, 25.479], [7.19, 5.959, 25.419], [2.457, 4.071, 21.199], [1.94, 4.666, 25.051], [7.19, 2.08, 23.953], [0.174, 6.993, 21.903], [3.803, 9.946, 21.282], [0.191, 2.08, 23.952], [5.441, 3.2, 23.657], [1.502, 6.766, 19.548], [3.702, 8.91, 17.045], [0.15, 1.54, 21.759], [5.443, 0.674, 23.471], [8.941, 4.665, 25.052], [0.189, 0.705, 25.423], [9.495, -0.175, 19.422], [0.28, 2.455, 12.586], [8.446, 6.705, 15.58], [3.092, 7.36, 15.152], [4.866, 10.17, 17.443], [0.634, 8.433, 15.378], [1.13, 3.14, 14.809], [5.439, 6.218, 10.519], [1.832, 7.969, 16.449], [7.206, 9.963, 21.122], [1.408, 6.395, 17.072], [2.381, 1.626, 19.747], [1.244, 9.044, 17.902], [4.147, 2.951, 12.598], [8.995, 7.469, 19.855], [8.092, 2.039, 16.527], [9.238, 10.28, 16.533], [7.862, 5.82, 17.309], [2.603, 3.451, 13.706], [1.512, 4.053, 16.246], [6.04, 2.669, 12.221], [7.287, 4.835, 18.781], [6.755, 7.542, 12.537], [4.967, 4.353, 20.429], [7.445, 5.034, 13.724], [7.946, 1.315, 14.111], [3.451, 3.07, 20.054], [7.133, 4.528, 16.223], [7.253, 6.769, 14.175], [4.226, 1.318, 13.427], [7.896, 0.02, 15.375], [5.522, 7.255, 19.841], [2.84, 4.012, 18.66]]}, "run_times": ["melt and quench of 2 cells with the learned potential PET-MAD, 64 runs (176 atoms): 2,081 to 5,469 s each on 4 vCPUs (AMD EPYC, Intel Xeon).", "r²SCAN relaxation, 127 runs (176 atoms): 154 to 815 s each on 16 vCPUs (AMD EPYC, Intel Xeon).", "HSE06 single point, 4 runs (176 atoms): 682 to 804 s each on 16 vCPUs (AMD EPYC, Intel Xeon)."]}